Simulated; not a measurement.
{"formula": "Ag2MnPuO6", "space_group": "P-1", "property": "orbital make-up of the electronic states", "method": {"name": "r²SCAN+U (U = 1.7 eV on Mn and 1 eV on Pu), with Löwdin's projections of the states", "program": "dft", "known_error": "We haven't tested it with a U on an f shell, and without a U another choice of orbitals often changes a share by 10 to 60% of itself, and typically moves a centre by 0.1 eV, or by 0.3 for an early metal's d and 0.7 for a metal's p."}, "notes": ["The DFT code projects the states on free atoms' orbitals, made orthogonal by Löwdin's method, and our own script averages over energy, so counts and shares are approximate.", "A shell's centre is the mean energy of the middle 80% of its filled states, over all its element's atoms, and its marks are the means around their 10% and 90% points. Its count includes its share of the bonds, so a formally empty shell has one too.", "What a shell has below the lowest energy that is counted, as in the 2s bands of N, O and F, is left out, so its count can be short.", "Energies are from the valence-band top, and states are counted down to −12 eV. A shell may have gaps between its marks, so its centre is a mean and needn't be a level. Weight in a distant band can pull a mark far out, and the centre too.", "The U lowers the filled states of the shell that it acts on and raises the empty ones, so these figures depend on its size.", "In reality the 5f states of Pu are much changed by spin–orbit coupling and by correlation, which are left out, so their figures are only a rough guide.", "The shares of the highest filled and the lowest empty state are means over any states that are degenerate with them. Those within 0.3 eV can differ, since a flatter band nearby can outweigh that state.", "The rest of the states lies in shells that aren't named, such as most elements' outer s, or in no orbital, as between the atoms. Most metals' empty p shells aren't projected on, so their neighbours' counts and shares take in part of that weight.", "The d shell of Pu is wide enough to take in part of the neighbours' states, so its weight in the filled states can be too high.", "The remaining notes are on the crystal's structure and ground state.", "In our tests on oxides, the gap in r²SCAN with a U missed measured ones by 0.5 eV on average, and was about as often too wide as too narrow.", "r²SCAN+U can choose the wrong magnetic order, or give one to a crystal that really has none."], "caution": "The crystal's structure or ground state is in some doubt; see the notes after the results.", "structure": {"cell": {"a": 5.46, "b": 5.548, "c": 5.553, "alpha": 60.96, "beta": 89.92, "gamma": 61.33}, "sites": [["Ag", "2i", 0.2404, 0.4984, 0.7569], ["Mn", "1a", 0, 0, 0], ["Pu", "1f", 0.5, 0, 0.5], ["O", "2i", 0.1533, 0.0739, 0.2486], ["O", "2i", 0.2515, 0.0733, 0.7727], ["O", "2i", 0.3437, 0.4664, 0.2649]], "relaxed_in": "r²SCAN+U (U = 1.7 eV on Mn and 1 eV on Pu)", "starting_structure": "a calculated one from the Alexandria database"}, "values": {"filled_shells": {"Ag 4d": {"electrons_per_atom": 9.8, "centre_eV": -1.85, "lower_mark_eV": -3.8, "upper_mark_eV": -0.6}, "Mn 3d": {"electrons_per_atom": 4.9, "centre_eV": -3.8, "lower_mark_eV": -5.6, "upper_mark_eV": -1.1}, "Pu 6d": {"electrons_per_atom": 1.7, "centre_eV": -4.51, "lower_mark_eV": -5.7, "upper_mark_eV": -2.0}, "Pu 5f": {"electrons_per_atom": 4.8, "centre_eV": -2.5, "lower_mark_eV": -4.4, "upper_mark_eV": -0.9}, "O 2p": {"electrons_per_atom": 4.7, "centre_eV": -3.3, "lower_mark_eV": -5.4, "upper_mark_eV": -0.8}}, "shares_within_0.3_eV_of_the_valence_band_top_percent": {"O 2p": 52, "Ag 4d": 32, "Mn 3d": 8, "Pu 5f": 5, "the rest": 3}, "shares_within_0.3_eV_of_the_conduction_band_bottom_percent": {"Pu 5f": 54, "O 2p": 28, "Mn 3d": 7, "Ag 4d": 6, "the rest": 5}, "shares_of_the_highest_filled_state_percent": {"O 2p": 54, "Mn 3d": 25, "Ag 4d": 18, "the rest": 3}, "shares_of_the_lowest_empty_state_percent": {"Pu 5f": 48, "O 2p": 25, "Mn 3d": 17, "Ag 4d": 5, "the rest": 6}, "other_spins_edge_below_the_valence_band_top_eV": 0.34, "other_spins_edge_above_the_conduction_band_bottom_eV": 1.26, "top_and_bottom_have_opposite_spins": false}, "ground_state": {"method": "r²SCAN+U", "program": "dft", "energy_above_hull_meV_per_atom": 175, "magnetic_order": "ferromagnetic"}, "notes_on_the_results": {"notes": ["The remaining notes are on the crystal's structure and ground state.", "The ground state's moments on plutonium are the spins alone, without the orbital moments that spin–orbit coupling brings. The real moments on plutonium, and their order, may be quite different, or they may vanish.", "The electrons with a U may settle in several states, and this is the lowest that a search found in this cell."]}, "run_times": {"this_property": ["r²SCAN+U single point with density of states (10 atoms, 7×7×7 k-mesh, 2,016-point k-mesh for the density of states, spin-polarised): 93 s on 16 vCPUs (AMD EPYC)."]}}